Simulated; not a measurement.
{"formula": "C16H13Br2NO", "space_group": "P2_1/m", "property": "spin–orbit splittings at the band edges", "method": {"name": "r²SCAN with spin–orbit coupling", "program": "dft", "known_error": "In our tests on 11 semiconductors with no atom heavier than tellurium, r²SCAN's split-off energies were typically 5% under the measured ones (in Carrier and Wei, arXiv:cond-mat/0403409), while its gaps are usually too narrow, and its spin splittings have had only one test against measurement (Sakano et al., arXiv:1205.3005)."}, "notes": ["The bands, and so the gap, were made self-consistent with spin–orbit coupling, with no atom moved.", "The crystal has an inversion, which with time reversal keeps every level twofold, so no band's spins are split.", "Coordinates of k are in the reciprocal axes of the conventional cell.", "The remaining notes are on the crystal's structure and ground state.", "In a crystal of molecules, the gap in r²SCAN+rVV10 was typically 35 to 45% narrower than by G₀W₀ in our tests."], "values": {"r²SCAN_gap_without_the_coupling_eV": 2.27, "r²SCAN_gap_with_the_coupling_eV": 2.27, "valence_top_at": "near k = (0.08, 0, 0.12)", "conduction_bottom_at": "Γ", "valence_spin_splitting_meV": 0, "valence_spin_splitting_coefficient_α_eV_Å": 0, "conduction_spin_splitting_meV": 0, "conduction_spin_splitting_coefficient_α_eV_Å": 0}, "structure": {"cell": {"a": 8.54, "b": 6.772, "c": 12.288, "beta": 107.66}, "sites": [["C", "2e", 0.0155, 0.25, 0.3857], ["C", "2e", 0.1022, 0.25, 0.574], ["C", "2e", 0.1055, 0.25, 0.6878], ["C", "2e", 0.2027, 0.25, 0.4155], ["C", "2e", 0.247, 0.25, 0.5436], ["C", "2e", 0.2586, 0.25, 0.7709], ["C", "2e", 0.398, 0.25, 0.6259], ["C", "2e", 0.4029, 0.25, 0.7403], ["C", "2e", 0.6185, 0.25, 0.1477], ["C", "2e", 0.6719, 0.25, 0.0523], ["C", "2e", 0.7276, 0.25, 0.2589], ["C", "2e", 0.8396, 0.25, 0.0669], ["C", "2e", 0.8993, 0.25, 0.2721], ["C", "2e", 0.9522, 0.25, 0.1744], ["C", "4f", 0.2707, 0.0621, 0.3759], ["H", "2e", 0.0817, 0.25, 0.183], ["H", "2e", 0.2648, 0.25, 0.8605], ["H", "2e", 0.5108, 0.25, 0.6029], ["H", "2e", 0.5218, 0.25, 0.8048], ["H", "2e", 0.5832, 0.25, 0.9684], ["H", "2e", 0.7707, 0.25, 0.4181], ["H", "2e", 0.9929, 0.25, 0.7112], ["H", "4f", 0.2281, 0.0423, 0.2836], ["H", "4f", 0.2357, 0.5676, 0.4159], ["H", "4f", 0.4045, 0.0724, 0.4017], ["O", "2e", 0.6702, 0.25, 0.3477], ["N", "2e", 0.9646, 0.25, 0.4762], ["Br", "2e", 0.3891, 0.25, 0.1242], ["Br", "2e", 0.9132, 0.25, 0.9356]], "relaxed_in": "r²SCAN+rVV10", "starting_structure": "a measured one from the Crystallography Open Database"}, "ground_state": {"method": "r²SCAN+rVV10", "program": "dft", "energy_above_hull_meV_per_atom": 232, "magnetic_order": "none"}, "notes_on_the_results": {"notes": ["Without the coupling, neither edge is a threefold level that lies clear of the other bands, so no split-off energy is given."]}, "run_times": {"this_property": ["r²SCAN single point, 2 runs (66 atoms): 6 s (18 k-points) and 18 s (72 k-points) on 16 vCPUs (AMD EPYC).", "r²SCAN single point with band energies, 2 runs (66 atoms, 18 k-points): 10 s (bands at 11 k-points) and 16 s (bands at 44 k-points) on 16 vCPUs (AMD EPYC).", "r²SCAN+SOC single point with band energies (66 atoms, 18 k-points, with a search for the band edges over many further k-points): 32 s on 16 vCPUs (AMD EPYC).", "Together these used 22 vCPU-minutes."]}}